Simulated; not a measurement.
{"formula": "GaAlAs2", "space_group": "P-4m2", "property": "a dopant's or impurity's charge states, levels and formation energy", "of": {"defect": "Gd on Ga's site"}, "series": ["Guests on Ga's site in GaAlAs2 (P-4m2)", "Gd on Ga's site in different crystals"], "results": {"r²SCAN": {"method": {"name": "r²SCAN supercell at one k-point, searched from several starting structures in PBEsol, corrected for its size, and set against HSE06's band edges, with the energies of the states that are stable or nearly so from a larger supercell of 96 atoms at four k-points, with the 4f electrons of Gd held in the core, as many as Gd³⁺ has", "program": "VASP 6.6.1 for the supercells and the alignment of the band edges, and our DFT code for the host's permittivities, gap in HSE06 and competing phases, with our own scripts for the search, the relaxations and the size correction", "known_error": "As it's run here, against 16 measured levels of s and p elements on a site (12 in Si or Ge), this method was 0.09 eV off on average, or 7% of the gap (34% at worst), where guessing mid-gap is 31% off. That passed our mark. It gave no value for 2 more. The tests of the method as it's run here weren't blind: the calculation, and our rules for which values count, were refined after results on those cases had been seen, though nothing was fitted to them. Any level at which the 4f shell of Gd gains or loses an electron is missing, and so is any charge that needs one. Formation energies were checked only for 8 interstitial 3d metals in Si, and were 0.43 eV (16%) from measured ones on average, and mostly too low.", "formation_energies": "They are VASP's, all raised by 0.03 eV, which is our DFT code's difference from it on single points at a charge of 0, each with its own elements. That is because VASP's PAW files here are lighter."}, "values": {"host_band_gap_in_HSE06_eV": 1.85, "stable_charges": [0], "transition_levels": [], "formation_energy_with_fermi_level_at_valence_band_top_eV": {"0": 2.22, "-1": 4.65}, "formation_energy_with_fermi_level_in_mid_gap_eV": 2.22, "growth_for_these_energies": {"favours_the_defect": "most", "chemical_potentials_from_elements_at_0_K_eV": {"Gd": -3.61, "Ga": -0.9}, "in_equilibrium_with": ["solid GaAs from the Materials Project", "solid GdAs from the Materials Project"]}}, "bader_charges": {"method": "Bader's partition of r²SCAN's density in our DFT code, on VASP's structures and spins, in units of e. They are usually much smaller than formal charges.", "by_the_cell's_charge": {"0": {"guest": 1.67, "atom_that_it_replaces": 0.78, "nearest_neighbours": [{"element": "As", "count": 4, "mean_charge": -1.68, "in_the_perfect_crystal": -1.45}]}}}, "second_code": {"method": "Our DFT code repeated the stable states in r²SCAN as single points on VASP's structures and spins, with its own PAW files and its own energies of the elements. It then searched each for a lower electronic state, with the spin free and the atoms held. The structures, the band edges, any change in a larger supercell and any hydrogen-like estimate are taken from the first calculation, so those aren't checked.", "formation_energy_from_the_elements_in_mid_gap": {"VASP_eV": -0.52, "dft_eV": -0.49, "difference_as_percent": 6.0}, "search_by_charge": {"0": "It found no state more than 0.05 eV lower."}}}, "HSE06": {"method": {"name": "HSE06 supercell at one k-point, with the atoms relaxed from where r²SCAN left them after a search in PBEsol, and corrected for its size, with r²SCAN's changes of energy in a larger supercell of 96 atoms at four k-points, with the 4f electrons of Gd held in the core, as many as Gd³⁺ has", "program": "Our DFT code, after the semilocal runs in VASP 6.6.1, with our own scripts for the search, the relaxations and the size correction", "known_error": "As it's run here, against 18 measured levels of s and p elements on a site (13 in Si or Ge), this method was 0.08 eV off on average, or 9% of the gap (36% at worst), and mostly too high, where guessing mid-gap is 32% off. That passed our mark. The tests of the method as it's run here weren't blind: the calculation, and our rules for which values count, were refined after results on those cases had been seen, though nothing was fitted to them. Any level at which the 4f shell of Gd gains or loses an electron is missing, and so is any charge that needs one."}, "values": {"host_band_gap_eV": 1.85, "stable_charges": [0], "transition_levels": []}}, "DD-RSH-CAM": {"method": {"name": "DD-RSH-CAM supercell at one k-point, with the atoms relaxed from where r²SCAN left them after a search in PBEsol, and corrected for its size, with r²SCAN's changes of energy in a larger supercell of 96 atoms at four k-points, with the 4f electrons of Gd held in the core, as many as Gd³⁺ has", "program": "Our DFT code, after the semilocal runs in VASP 6.6.1, with our own scripts for the search, the relaxations and the size correction", "known_error": "As it's run here, against 16 measured levels of s and p elements on a site (13 in Si or Ge), this method was 0.10 eV off on average, or 10% of the gap (42% at worst), and mostly too high, where guessing mid-gap is 31% off. That passed our mark. It gave no value for 2 more. The tests of the method as it's run here weren't blind: the calculation, and our rules for which values count, were refined after results on those cases had been seen, though nothing was fitted to them. Any level at which the 4f shell of Gd gains or loses an electron is missing, and so is any charge that needs one."}, "values": {"host_band_gap_eV": 2.01, "stable_charges": [0], "transition_levels": []}}}, "agreement": "The functionals r²SCAN, HSE06 and DD-RSH-CAM agree that this defect stays neutral, with no donor or acceptor level. These results aren't independent: the hybrids start from r²SCAN's structures and spins, or from each other's, and try no other charge, and r²SCAN takes HSE06's band edges.", "formation_energy_from_the_elements_in_mid_gap": {"about": "The guest comes from its element at 0 K, and any atom that it replaces returns to its own, so no compound limits their chemical potentials. The Fermi level is in the middle of HSE06's gap, and each method has its own lowest charge there. The elements have r²SCAN's structures and magnetic orders in each method, but for weak moments and moves worth under 0.05 eV, and any change that r²SCAN found in a larger supercell is added in each. Unless it's noted otherwise, the r²SCAN and rev-vdW-DF2 values are VASP's, shifted by our DFT code's difference from it on single points in r²SCAN. The HSE06 value comes from the same code and supercells as its levels, with no dispersion forces. The rev-vdW-DF2 value comes from single points in VASP on r²SCAN's structures and spins, at each charge within 0.5 eV of the lowest in r²SCAN. HSE06's and rev-vdW-DF2's formation energies haven't been checked against measurements. The 4f electrons of Gd are held in the core, in the metal too, which may move all these values alike by some tenths of an eV.", "r²SCAN": {"program": "VASP, shifted towards our DFT code", "charge": 0, "energy_eV": -0.49}, "HSE06": {"program": "our DFT code", "charge": 0, "energy_eV": -0.36, "by_charge_with_fermi_level_at_valence_band_top_eV": {"0": -0.36}}, "rev-vdW-DF2": {"program": "VASP, shifted towards our DFT code", "charge": 0, "energy_eV": -0.1}, "agreement": {"on_the_sign": "too near zero to tell", "spread_eV": 0.39, "spread_as_percent_of_the_mean_size": 123}}, "explaining_quantities": {"about": "These are for the first supercell, and the charges that came out stable, except those whose energy is only an estimate. Each functional relaxes from the last one's structure, and stops once it's predicted to gain under 8 meV more (16 in r²SCAN, after its first step), so distances may be a few hundredths of an Å off its own minimum, or still the last one's. One k-point can split bonds that should be equal, by as much as 6% for a soft centre in a narrow gap, and so a splitting of that size doesn't show a real distortion. A guest's move off its site may be false too. Orbitals are Kohn–Sham ones at the supercell's one k-point, which misses the band edges, and count from that functional's own valence-band top with no correction for the cell's charge, so they aren't transition levels. The nearest atoms needn't all be bonded.", "host_band_edges_on_r²SCAN's_structure_with_the_mean_potentials_aligned": {"r²SCAN": {"valence_band_top_eV": 0.0, "conduction_band_bottom_eV": 1.45}, "HSE06": {"valence_band_top_eV": -0.2, "conduction_band_bottom_eV": 1.65}}, "host_static_permittivity_in_r²SCAN_principal_values": [11.8, 11.8, 11.8], "r²SCAN": {"moments_and_shares": "within VASP's atomic spheres", "nearest_atoms_of_the_replaced_atom_Å": {"As": [2.46, 2.46, 2.46, 2.46]}, "by_charge": {"0": {"no_atom_moved_in_this_functional": true, "nearest_atoms_Å": {"As": [2.72, 2.72, 2.73, 2.73]}, "guest_off_its_site_Å": 0.07, "largest_move_of_a_host_atom_Å": 0.32, "the_cell's_moment_μB": 0, "highest_filled_orbital": {"eV": -0.19, "percent_on_the_guest": 7}, "lowest_empty_orbital": {"eV": 1.98, "percent_on_the_guest": 25}}}}, "HSE06": {"moments_and_shares": "Hirshfeld's and Voronoi's, in our DFT code", "nearest_atoms_of_the_replaced_atom_Å": {"As": [2.46, 2.46, 2.46, 2.46]}, "by_charge": {"0": {"nearest_atoms_Å": {"As": [2.75, 2.75, 2.76, 2.76]}, "guest_off_its_site_Å": 0.06, "largest_move_of_a_host_atom_Å": 0.33, "the_cell's_moment_μB": 0, "highest_filled_orbital": {"eV": -0.22, "percent_on_the_guest": 3}, "lowest_empty_orbital": {"eV": 2.33, "percent_on_the_guest": 11}}}}, "DD-RSH-CAM": {"moments_and_shares": "Hirshfeld's and Voronoi's, in our DFT code", "nearest_atoms_of_the_replaced_atom_Å": {"As": [2.46, 2.46, 2.47, 2.47]}, "by_charge": {"0": {"nearest_atoms_Å": {"As": [2.75, 2.75, 2.76, 2.76]}, "guest_off_its_site_Å": 0.06, "largest_move_of_a_host_atom_Å": 0.33, "the_cell's_moment_μB": 0, "highest_filled_orbital": {"eV": -0.22, "percent_on_the_guest": 4}, "lowest_empty_orbital": {"eV": 2.4, "percent_on_the_guest": 11}}}}}, "structure": {"host": {"relaxed_in": "r²SCAN", "relaxed_by": "our DFT code", "cell": {"a": 4.014, "c": 5.669}, "sites": [["Ga", "1a", 0, 0, 0], ["Al", "1c", 0.5, 0.5, 0.5], ["As", "2g", 0, 0.5, 0.2507]], "starting_structure": "an ordered model of a disordered alloy, made by putting other elements into a structure from the Materials Project or the Crystallography Open Database and relaxing it with the learned potential PET-OMat"}, "defect_in_r²SCAN": {"supercell_vectors_Å": [[-4.014, -8.028, -5.669], [4.014, -8.028, 5.669], [-8.028, 4.014, 5.669]], "the_16_nearest_atoms_from_the_guest_by_charge_Å": {"0": [["As", 0.01, 2.23, 1.56], ["As", 0.0, -2.24, 1.55], ["As", -2.19, -0.03, -1.64], ["As", 2.2, -0.02, -1.63], ["Ga", -0.01, 4.02, -0.08], ["Al", -2.05, 2.03, 2.83], ["Ga", 4.05, 0.0, -0.02], ["Ga", 0.02, -4.06, -0.06], ["Al", 2.04, -2.07, 2.83], ["Al", 2.05, 2.06, 2.84], ["Ga", -4.07, -0.04, -0.09], ["Al", -2.04, -2.07, 2.84], ["Al", -2.05, 2.0, -2.95], ["Al", 2.04, 2.01, -2.95], ["Al", 2.04, -2.05, -2.94], ["Al", -2.06, -2.06, -2.95]]}}}, "notes": {"on all the methods": ["Charges from +2 to −2 were calculated, in a supercell of 48 atoms whose images lie 10.6 Å apart. There, at one mean-value k-point, away from Γ, VASP relaxed 21 defect structures with PBEsol, and then, with r²SCAN, the best at each charge that the defect held. A relaxation stops, often at its first step in the second functional, once it is predicted to gain under 4 meV more in the first or 8 meV in the second (16 after its first step), and that gain is counted. One that runs out of steps may have up to 50 meV left. The size correction (after Kumagai and Oba) uses a static permittivity of 11.8. Of the structures in PBEsol, 4 began from random distortions, at a charge of 0. Where PBEsol left other forms near the best there, the lowest few were relaxed in r²SCAN too. That stage found no clearly lower state that is counted.", "The 4f electrons of Gd are held in the core, so any band edge, level or trapping that they would bring is left out.", "An electron that might trap itself beside it wasn't sought.", "Only the nearest neighbours are listed, so longer bonds may be left out.", "Every value leaves out spin–orbit coupling, which in r²SCAN narrows the host's gap by 0.10 eV (7%).", "The host was relaxed with its symmetry kept. On a coarser k-mesh that both codes took, VASP's gap with the supercell's PAW files differs from our DFT code's in HSE06 by −0.003 eV (−0.2%), and in DD-RSH-CAM by −0.003 eV (−0.2%).", "DD-RSH-CAM's share of exact exchange comes from the electronic permittivity in r²SCAN, and wasn't made self-consistent. Fitted to the screening in the random-phase approximation on r²SCAN's bands, its inverse range is 1.20 Å⁻¹.", "The search can still miss a lower structure. In 91 settled defects of a random sample, twelve further random starting structures at each charge that they held lowered the least energy at some Fermi level by over 0.1 eV in 11, in r²SCAN's first supercell. The median of those falls was 0.4 eV (17% of the gap), and the largest 1.9 eV. Counting unstable charges too, 27 of 424 states fell by over 0.1 eV. This record's values include no such further random structures.", "To scale any error here, 0.1 eV is 5.4% of this crystal's gap in HSE06. The tests and other runs of ours that the methods' notes cite mostly used earlier builds of the programs."], "on r²SCAN": ["Aligned by the mean electrostatic potential, HSE06's valence-band top lies 0.20 eV below r²SCAN's, and its conduction-band bottom 0.19 eV above r²SCAN's, whose gap is 1.45 eV with the supercell's settings. Unless it is said below, a deep level stays put while those edges move, so its depth changes by that edge's shift.", "With r²SCAN, VASP also relaxed the states that are stable or nearly so in a larger supercell, of 96 atoms whose images lie 13.9 Å apart, and corrected them likewise. That changed their energies by +0.07 eV at 0. In that cell they and the perfect crystal were last relaxed with four k-points in place of one, which by itself changed their energies by up to 0.02 eV. The results include those changes, while the structures are the first cell's. Any other charge takes the change of the nearest one that was repeated. Counting from the valence-band top, the first cell alone gave no level in the gap.", "The defect is neutral at every Fermi level, with no level in the gap.", "At a charge of 0, it has 4 As at 2.73 Å, where Ga had 4 As at 2.46 Å.", "These energies put the crystal 4 meV per atom above its competing phases of other formulas, which is within the functional's error, so it is taken as level with them, which narrows the chemical potentials' range or fixes them.", "With the Fermi level at the valence-band top, the formation energy is 7.33 eV at a charge of −2. By these runs that charge is never stable, and in a larger cell the defect may not keep it.", "At a charge of −1, where it isn't stable, the last carriers may be the band's own, which only so small a cell holds near the defect.", "The chemical potentials rest on energies at 0 K in r²SCAN, by our DFT code, of the elements, the host and any competing phases, each relaxed within its symmetry and searched for lower magnetic states in small cells. Those phases were picked from lists of known and predicted crystals by earlier calculations and learned potentials' estimates, so one may have been missed. Unmeasured cells that seem to be only the host with a little of the guest weren't counted.", "The formation energy depends only on the difference between the two chemical potentials, and other pairs may give the same.", "In our DFT code's runs too the 4f electrons of Gd were held in the core, which can put a potential that is counted from the metal some tenths of an eV off."], "on HSE06": ["Our DFT code then relaxed the perfect cell and three of the defect's structures in HSE06, on the same lattice. The perfect cell's atoms hardly moved. The valence-band top and the gap of 1.85 eV are HSE06's by our DFT code for the crystal's own cell, whose atoms were relaxed likewise, but on a k-mesh and with its symmetry kept. That hardly changed the gap.", "At each structure's end our DFT code searched for a lower electronic state, with the net spin free. The atoms were held in that search, so it can miss a state that is lower only once they have moved. For the states that count it found none more than 0.03 eV lower.", "With r²SCAN, VASP also relaxed the states that are stable or nearly so in a larger supercell, of 96 atoms whose images lie 13.9 Å apart, and corrected them likewise. That changed their energies by +0.07 eV at 0. In that cell they and the perfect crystal were last relaxed with four k-points in place of one, which by itself changed their energies by up to 0.02 eV. HSE06 wasn't run in that cell, and its energies at those charges are given the same changes. Any other charge takes the change of the nearest one that was repeated.", "The defect is neutral at every Fermi level, with no level found in the gap. No positive state was found to be stable in the gap. No negative state was found to be stable in the gap (though the crossing (0/−1) lies only 0.44 eV inside the conduction band).", "Counting from the valence-band top, the study from r²SCAN's energies, in the same gap, has no level in the gap.", "At a charge of 0, it has 4 As at 2.75 Å, where Ga had 4 As at 2.46 Å.", "The defect's own relaxation in HSE06 gained 0.01 eV at 0, 0.01 eV at −1 and 0.01 eV at −2."], "on DD-RSH-CAM": ["Our DFT code then relaxed the perfect cell and three of the defect's structures in DD-RSH-CAM, on the same lattice. The perfect cell's atoms moved by up to 0.01 Å, which gained 0.01 eV, and the defect's structures were given the same moves beforehand. The valence-band top and the gap of 2.01 eV are DD-RSH-CAM's by our DFT code for the crystal's own cell, whose atoms were relaxed likewise, but on a k-mesh and with its symmetry kept. That narrowed the gap by 0.01 eV. DD-RSH-CAM's share of exact exchange falls from 100% at short range to 10% at long range, which is the inverse of the crystal's electronic permittivity, and is half way between at 0.4 Å.", "At each structure's end our DFT code searched for a lower electronic state, with the net spin free. The atoms were held in that search, so it can miss a state that is lower only once they have moved. For the states that count it found none more than 0.03 eV lower.", "With r²SCAN, VASP also relaxed the states that are stable or nearly so in a larger supercell, of 96 atoms whose images lie 13.9 Å apart, and corrected them likewise. That changed their energies by +0.07 eV at 0. In that cell they and the perfect crystal were last relaxed with four k-points in place of one, which by itself changed their energies by up to 0.02 eV. DD-RSH-CAM wasn't run in that cell, and its energies at those charges are given the same changes. Any other charge takes the change of the nearest one that was repeated.", "The defect is neutral at every Fermi level, with no level found in the gap. No positive state was found to be stable in the gap. No negative state was found to be stable in the gap (though the crossing (0/−1) lies only 0.27 eV inside the conduction band).", "Counting from the valence-band top, the study from r²SCAN's energies, in HSE06's gap of 1.8 eV, has no level in the gap.", "At a charge of 0, it has 4 As at 2.76 Å, where Ga had 4 As at 2.46 Å.", "The defect's own relaxation in DD-RSH-CAM gained 0.00 eV at 0, 0.01 eV at −1 and 0.01 eV at −2."]}, "run_times": ["HSE06 single point, with a search for lower states, in our DFT code (48 atoms): 297 s on 8 vCPUs (AMD EPYC).", "HSE06 relaxation, with a search for lower states, in our DFT code, 4 runs (48 atoms): 174 to 577 s each on 8 vCPUs (AMD EPYC, Intel Xeon).", "HSE06 band edges of the host in our DFT code, 2 runs (4 atoms): 9 to 18 s each on 16 vCPUs (Intel Xeon).", "HSE06 relaxation of the host's own cell in our DFT code (4 atoms): 9 s on 8 vCPUs (AMD EPYC).", "DD-RSH-CAM single point, with a search for lower states, in our DFT code (48 atoms): 403 s on 8 vCPUs (AMD EPYC).", "DD-RSH-CAM relaxation, with a search for lower states, in our DFT code, 4 runs (48 atoms): 286 to 589 s each on 8 vCPUs (AMD EPYC).", "DD-RSH-CAM band edges of the host in our DFT code, 2 runs (4 atoms): 12 to 18 s each on 16 vCPUs (Intel Xeon).", "DD-RSH-CAM relaxation of the host's own cell in our DFT code (4 atoms): 11 s on 8 vCPUs (AMD EPYC).", "HSE06 single point of a reference in our DFT code, 2 runs (2 to 4 atoms): 19 to 39 s each on 8 vCPUs (AMD EPYC).", "r²SCAN single point, with a search for lower states, in our DFT code, 2 runs (48 atoms): 41 to 42 s each on 8 vCPUs (AMD EPYC).", "r²SCAN single point of a reference in our DFT code, 2 runs (2 to 4 atoms): 4 s each on 8 vCPUs (AMD EPYC)."]}